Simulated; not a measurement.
{"formula": "Sr8La", "space_group": "I4/mmm", "property": "electric field gradients and quadrupole couplings", "method": {"name": "r²SCAN", "program": "dft", "known_error": "In our tests on 74 crystals, none a known magnet or with a U, 83 quadrupole couplings lay typically 10% from the measured ones, but small ones can be far off, and in four salts with nearly degenerate d orbitals Fe's Mössbauer splittings were mostly 1.6 to 3 times too large."}, "notes": ["The gradients are for atoms at rest. Vzz is the tensor's principal value of largest size. A coupling is the size of eQVzz/h, for the isotope's tabulated quadrupole moment Q (Stone, IAEA, INDC(NDS)-0833, 2021). A site's number counts its element's sites in the structure's order.", "The gradients are those of the magnetic state, whose order, uneven filling of the orbitals or slight distortion can give a site a gradient or an asymmetry that the structure's symmetry forbids. Where it makes a site's atoms differ, the largest is given. An NQR line leaves out the hyperfine field of that order, which would split it.", "The remaining notes are on the crystal's structure and ground state.", "r²SCAN can give a metal moments that are too large, or that the real one lacks, and can choose the wrong order."], "caution": "Some of these results are doubtful; see the notes after them.", "structure": {"cell": {"a": 12.559, "c": 6.208}, "sites": [["Sr", "8h", 0.3388, 0.3388, 0], ["Sr", "8i", 0.3272, 0, 0], ["La", "2a", 0, 0, 0]], "relaxed_in": "r²SCAN", "starting_structure": "a calculated one from the Alexandria database"}, "values": {"sites": {"Sr1": {"Vzz_1e21_V_per_m2": -2.15, "asymmetry": 0.82, "isotope": "87Sr", "quadrupole_coupling_size_MHz": 15.9, "highest_NQR_line_MHz": 2.49}, "Sr2": {"Vzz_1e21_V_per_m2": -1.69, "asymmetry": 0.33, "isotope": "87Sr", "quadrupole_coupling_size_MHz": 12.4, "highest_NQR_line_MHz": 2.06}, "La": {"Vzz_1e21_V_per_m2": -1.33, "asymmetry": 0.0, "Vzz_axis": "along c", "isotope": "139La", "quadrupole_coupling_size_MHz": 6.63, "highest_NQR_line_MHz": 1.42}}}, "ground_state": {"method": "r²SCAN", "program": "dft", "energy_above_hull_meV_per_atom": 52, "magnetic_order": "ferromagnetic"}, "notes_on_the_results": {"notes": ["At La, a coarser mesh of k-points changes the gradient by 6%.", "At Sr1 and Sr2, a coarser mesh of k-points may change the gradient by up to a quarter, or by 0.04 × 10²¹ V/m² where it is small.", "Where the asymmetry is near 1, Vzz's sign and axis say little."]}, "run_times": {"this_property": ["r²SCAN single point with electric field gradients, 2 runs (9 atoms, spin-polarised): 42 s (375 k-points) and 67 s (1,029 k-points) on 16 vCPUs (AMD EPYC)."]}}